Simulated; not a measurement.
{"formula": "Ni3Zn2Al8", "space_group": "Cmmm", "property": "electric field gradients and quadrupole couplings", "method": {"name": "r²SCAN", "program": "our DFT code", "known_error": "In our tests on 74 crystals, 83 quadrupole couplings of various elements lay typically 10% from the measured ones, and within 25% four times in five, though small ones can be far off."}, "notes": ["The gradients are for atoms at rest. Vzz is the tensor's principal value of largest size. A coupling is the size of eQVzz/h, for the isotope's tabulated quadrupole moment Q (Stone, IAEA, INDC(NDS)-0833, 2021). A site's number counts its element's sites in the structure's order."], "caution": "Some of these results are doubtful; see the notes after them.", "values": {"sites": {"Ni1": {"Vzz_1e21_V_per_m2": -1.07, "asymmetry": 0.06, "isotope": "61Ni", "quadrupole_coupling_size_MHz": 4.2, "highest_NQR_line_MHz": 2.1}, "Ni2": {"Vzz_1e21_V_per_m2": -1.38, "asymmetry": 0.06, "isotope": "61Ni", "quadrupole_coupling_size_MHz": 5.42, "highest_NQR_line_MHz": 2.71}, "Zn": {"Vzz_1e21_V_per_m2": 2.19, "asymmetry": 0.03, "isotope": "67Zn", "quadrupole_coupling_size_MHz": 6.45, "highest_NQR_line_MHz": 1.93}, "Al1": {"Vzz_1e21_V_per_m2": 0.64, "asymmetry": 0.72, "Vzz_axis": "along a", "isotope": "27Al", "quadrupole_coupling_size_MHz": 2.28, "highest_NQR_line_MHz": 0.633}, "Al2": {"Vzz_1e21_V_per_m2": -1.41, "asymmetry": 0.24, "Vzz_axis": "along a", "isotope": "27Al", "quadrupole_coupling_size_MHz": 4.98, "highest_NQR_line_MHz": 1.48}, "Al3": {"Vzz_1e21_V_per_m2": 1.39, "asymmetry": 0.26, "Vzz_axis": "towards a neighbouring Zn", "isotope": "27Al", "quadrupole_coupling_size_MHz": 4.91, "highest_NQR_line_MHz": 1.45}}}, "structure": {"cell": {"a": 8.089, "b": 11.753, "c": 4.065}, "sites": [["Ni", "2a", 0, 0, 0], ["Ni", "4h", 0.2461, 0, 0.5], ["Zn", "4i", 0, 0.2508, 0], ["Al", "4j", 0, 0.1228, 0.5], ["Al", "4j", 0, 0.3834, 0.5], ["Al", "8p", 0.2443, 0.3811, 0]], "relaxed_in": "r²SCAN", "starting_structure": "a calculated one from the Alexandria database"}, "ground_state": {"method": "r²SCAN", "program": "our DFT code", "energy_above_hull_meV_per_atom": 60, "magnetic_order": "none"}, "notes_on_the_results": {"notes": ["By Löwdin's projections, Al1's p orbital along the axis of Vzz holds 0.74 electrons, and the two across it 0.86 each on average; Al2's p orbital along the axis of Vzz holds 0.80 electrons, and the two across it 0.78 each on average; Al3's p orbital along the axis of Vzz holds 0.76 electrons, and the two across it 0.82 each on average. These counts move charge from anions to cations, so they compare only between sites with like neighbours, and to about 0.03 electron. In our tests an imbalance of under 0.2 electron followed the gradient poorly.", "The gradient at Ni1 and Ni2 is less sure than the known error says. In our repeats of gradients over 0.3 × 10²¹ V/m² that passed our other checks, our DFT code's and VASP's sizes differed by over a quarter at 17 of 48 sites of Ni and 12 of 44 of Ir, against 4% of all others.", "At Ni1, Ni2 and Zn, a coarser mesh of k-points may change the gradient by up to a quarter, or by 0.04 × 10²¹ V/m² where it is small."]}, "run_times": {"this_property": ["Our DFT code, r²SCAN single point with electric field gradients, 2 runs (13 atoms): 9 s (432 k-points) and 17 s (960 k-points) on 16 vCPUs (AMD EPYC).", "Our DFT code, r²SCAN single point (13 atoms, 432 k-points): 12 s on 16 vCPUs (AMD EPYC).", "Together these used 10 vCPU-minutes."]}}